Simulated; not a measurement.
{"formula": "GaAlSb2", "space_group": "P-4m2", "property": "a dopant's or impurity's charge states, levels and formation energy", "of": {"defect": "Cu on Ga's site"}, "series": ["Guests on Ga's site in GaAlSb2 (P-4m2)", "Cu on Ga's site in different crystals"], "results": {"r²SCAN+rVV10": {"method": {"name": "r²SCAN+rVV10 supercell at one k-point, searched from several starting structures in PBEsol, corrected for its size, and set against HSE06's band edges, with the energies of the states that are stable or nearly so from a larger supercell of 96 atoms at four k-points", "program": "VASP 6.6.1 for the supercells and the alignment of the band edges, and our DFT code for the host's permittivities, gap in HSE06 and competing phases, with our own scripts for the search, the relaxations and the size correction", "known_error": "As it's run here, against 45 measured levels of 3d metals on a site (19 in Si or Ge), this method was 0.21 eV off on average, or 17% of the gap (101% at worst), and mostly too high, where guessing mid-gap is 24% off. Any that it didn't find in the gap (8) count as at its edge. That missed our pass mark, since it often mistook the change from one guest to another. As it's run here, 30 levels of 3d metals were 0.19 eV from measured ones on average, or 22% of their mean depth, and mostly too high. Any that it didn't find in the gap (1) count as at its edge. The tests of the method as it's run here weren't blind: the calculation, and our rules for which values count, were refined after results on those cases had been seen, though nothing was fitted to them. With earlier builds and no larger supercell, a blind test passed our mark on 28 levels of Ti to Cu, nearly all in tetrahedral semiconductors, whose depths were 0.18 eV from measured ones on average (21% of the mean depth), though both in gaps of over 3.5 eV were 0.8 eV too high. Formation energies were checked only for 8 interstitial 3d metals in Si, and were 0.43 eV (16%) from measured ones on average, and mostly too low.", "formation_energies": "They are VASP's, all raised by 0.04 eV, which is our DFT code's difference from it on single points at a charge of −2, each with its own elements. That is because VASP's PAW files here are lighter."}, "values": {"host_band_gap_in_HSE06_eV": 1.09, "stable_charges": [0, -1, -2], "transition_levels": [{"charges": "0/-1", "above_valence_band_eV": 0.11, "below_conduction_band_eV": 0.98, "kind": "probably a shallow acceptor"}, {"charges": "-1/-2", "above_valence_band_eV": 0.4, "below_conduction_band_eV": 0.69}], "formation_energy_with_fermi_level_at_valence_band_top_eV": {"0": 1.79, "-1": 1.9, "-2": 2.3}, "growth_for_these_energies": {"favours_the_defect": "most", "chemical_potentials_from_elements_at_0_K_eV": {"Cu": -0.11, "Ga": -0.41}, "in_equilibrium_with": ["elemental Sb", "solid GaSb from the Materials Project", "solid Cu₉Al₄ from the Materials Project", "solid AlSb from the Materials Project"]}, "unpaired_electrons": {"0": null, "-1": 1, "-2": 0}}, "bader_charges": {"method": "Bader's partition of r²SCAN+rVV10's density in our DFT code, on VASP's structures and spins, in units of e. They are usually much smaller than formal charges.", "by_the_cell's_charge": {"0": {"guest": 0.0, "atom_that_it_replaces": 0.4, "nearest_neighbours": [{"element": "Sb", "count": 4, "mean_charge": -1.04, "in_the_perfect_crystal": -1.12}]}, "−1": {"guest": 0.01, "atom_that_it_replaces": 0.4, "nearest_neighbours": [{"element": "Sb", "count": 4, "mean_charge": -1.11, "in_the_perfect_crystal": -1.12}]}, "−2": {"guest": -0.02, "atom_that_it_replaces": 0.4, "nearest_neighbours": [{"element": "Sb", "count": 4, "mean_charge": -1.16, "in_the_perfect_crystal": -1.12}]}}}, "second_code": {"method": "Our DFT code repeated the stable states in r²SCAN+rVV10 as single points on VASP's structures and spins, with its own PAW files and its own energies of the elements. It then searched each for a lower electronic state, with the spin free and the atoms held. The structures, the band edges, any change in a larger supercell and any hydrogen-like estimate are taken from the first calculation, so those aren't checked.", "levels_above_valence_band": {"(0/−1)": {"VASP_eV": 0.11, "dft_eV": 0.11, "difference_as_percent_of_the_gap": -0.4}, "(−1/−2)": {"VASP_eV": 0.4, "dft_eV": 0.4, "difference_as_percent_of_the_gap": 0.2}}, "formation_energy_from_the_elements_in_mid_gap": {"VASP_eV": 1.46, "dft_eV": 1.51, "difference_as_percent": 2.9}, "search_by_charge": {"0": "It found no state more than 0.05 eV lower.", "−1": "It found no state more than 0.05 eV lower.", "−2": "It found no state more than 0.05 eV lower."}}}, "HSE06": {"method": {"name": "HSE06 supercell at one k-point, with the atoms relaxed from where r²SCAN+rVV10 left them after a search in PBEsol, and corrected for its size, with r²SCAN+rVV10's changes of energy in a larger supercell of 96 atoms at four k-points", "program": "Our DFT code, after the semilocal runs in VASP 6.6.1, with our own scripts for the search, the relaxations and the size correction", "known_error": "As it's run here, against 45 measured levels of 3d metals on a site (19 in Si or Ge), this method was 0.18 eV off on average, or 16% of the gap (101% at worst), where guessing mid-gap is 24% off. Any that it didn't find in the gap (7) count as at its edge. That missed our pass mark, since it often mistook the change from one guest to another. As it's run here, 30 levels of 3d metals were 0.18 eV from measured ones on average, or 21% of their mean depth. Any that it didn't find in the gap (5) count as at its edge. The tests of the method as it's run here weren't blind: the calculation, and our rules for which values count, were refined after results on those cases had been seen, though nothing was fitted to them."}, "values": {"host_band_gap_eV": 1.09, "stable_charges": [0, -1, -2], "transition_levels": [{"charges": "0/-1", "above_valence_band_eV": 0.16, "below_conduction_band_eV": 0.93, "doubt": "Its hole may be widely spread, which in so small a cell makes it too deep"}, {"charges": "-1/-2", "above_valence_band_eV": 0.47, "below_conduction_band_eV": 0.62, "doubt": "Its hole may be widely spread, which in so small a cell makes it too deep"}]}}, "DD-RSH-CAM": {"method": {"name": "DD-RSH-CAM supercell at one k-point, with the atoms relaxed from where r²SCAN+rVV10 left them after a search in PBEsol, and corrected for its size, with r²SCAN+rVV10's changes of energy in a larger supercell of 96 atoms at four k-points", "program": "Our DFT code, after the semilocal runs in VASP 6.6.1, with our own scripts for the search, the relaxations and the size correction", "known_error": "As it's run here, against 42 measured levels of 3d metals on a site (19 in Si or Ge), this method was 0.23 eV off on average, or 19% of the gap (89% at worst), where guessing mid-gap is 24% off. Any that it didn't find in the gap (7) count as at its edge. That missed our pass mark, since it often mistook the change from one guest to another. It gave no value for 3 more. As it's run here, 27 levels of 3d metals were 0.44 eV from measured ones on average, or 51% of their mean depth. We count that as a miss. Any that it didn't find in the gap (7) count as at its edge. It gave no value for 3 more, which may be the harder ones. The tests of the method as it's run here weren't blind: the calculation, and our rules for which values count, were refined after results on those cases had been seen, though nothing was fitted to them."}, "values": {"host_band_gap_eV": 1.16, "stable_charges": [0, -1, -2], "transition_levels": [{"charges": "0/-1", "above_valence_band_eV": 0.2, "below_conduction_band_eV": 0.96, "doubt": "Its hole may be widely spread, which in so small a cell makes it too deep"}, {"charges": "-1/-2", "above_valence_band_eV": 0.49, "below_conduction_band_eV": 0.67, "doubt": "Its hole may be widely spread, which in so small a cell makes it too deep"}]}}}, "formation_energy_from_the_elements_in_mid_gap": {"about": "The guest comes from its element at 0 K, and any atom that it replaces returns to its own, so no compound limits their chemical potentials. The Fermi level is in the middle of HSE06's gap, and each method has its own lowest charge there. The elements have r²SCAN's structures and magnetic orders in each method, but for weak moments and moves worth under 0.05 eV, and any change that r²SCAN found in a larger supercell is added in each. Unless it's noted otherwise, the r²SCAN and rev-vdW-DF2 values are VASP's, shifted by our DFT code's difference from it on single points in r²SCAN. The HSE06 value comes from the same code and supercells as its levels, with no dispersion forces. The rev-vdW-DF2 value comes from single points in VASP on r²SCAN's structures and spins, at each charge within 0.5 eV of the lowest in r²SCAN. HSE06's and rev-vdW-DF2's formation energies haven't been checked against measurements.", "r²SCAN+rVV10": {"program": "VASP, shifted towards our DFT code", "charge": -2, "energy_eV": 1.51}, "HSE06": {"program": "our DFT code", "charge": -2, "energy_eV": 1.3, "by_charge_with_fermi_level_at_valence_band_top_eV": {"0": 1.76, "−1": 1.92, "−2": 2.39}}, "rev-vdW-DF2": {"program": "VASP, shifted towards our DFT code", "charge": -2, "energy_eV": 1.23}, "agreement": {"on_the_sign": "they agree", "spread_eV": 0.28, "spread_as_percent_of_the_mean_size": 21}}, "explaining_quantities": {"about": "These are for the first supercell, and the charges that came out stable, except those whose energy is only an estimate. Each functional relaxes from the last one's structure, and stops once it's predicted to gain under 8 meV more (16 in r²SCAN, after its first step), so distances may be a few hundredths of an Å off its own minimum, or still the last one's. One k-point can split bonds that should be equal, by as much as 6% for a soft centre in a narrow gap, and so a splitting of that size doesn't show a real distortion. A guest's move off its site may be false too. Orbitals are Kohn–Sham ones at the supercell's one k-point, which misses the band edges, and count from that functional's own valence-band top with no correction for the cell's charge, so they aren't transition levels. The nearest atoms needn't all be bonded.", "host_band_edges_on_r²SCAN+rVV10's_structure_with_the_mean_potentials_aligned": {"r²SCAN+rVV10": {"valence_band_top_eV": 0.0, "conduction_band_bottom_eV": 0.73}, "HSE06": {"valence_band_top_eV": -0.23, "conduction_band_bottom_eV": 0.86}}, "host_static_permittivity_in_r²SCAN_principal_values": [13.6, 13.6, 13.6], "r²SCAN+rVV10": {"moments_and_shares": "within VASP's atomic spheres", "nearest_atoms_of_the_replaced_atom_Å": {"Sb": [2.65, 2.65, 2.65, 2.65]}, "by_charge": {"0": {"is_settled": false, "no_atom_moved_in_this_functional": true, "nearest_atoms_Å": {"Sb": [2.49, 2.5, 2.54, 2.55]}, "guest_off_its_site_Å": 0.0, "largest_move_of_a_host_atom_Å": 0.16, "the_cell's_moment_μB": 0, "highest_filled_orbital": {"eV": -0.2, "percent_on_the_guest": 18}, "lowest_empty_orbital": {"eV": 0.16, "percent_on_the_guest": 13}}, "-1": {"nearest_atoms_Å": {"Sb": [2.52, 2.52, 2.55, 2.55]}, "guest_off_its_site_Å": 0.01, "largest_move_of_a_host_atom_Å": 0.13, "the_cell's_moment_μB": 1, "moment_on_the_guest_μB": 0.11, "highest_filled_orbital": {"eV": 0.09, "percent_on_the_guest": 14}, "lowest_empty_orbital": {"eV": 0.26, "percent_on_the_guest": 19}}, "-2": {"no_atom_moved_in_this_functional": true, "nearest_atoms_Å": {"Sb": [2.51, 2.51, 2.51, 2.52]}, "guest_off_its_site_Å": 0.01, "largest_move_of_a_host_atom_Å": 0.15, "the_cell's_moment_μB": 0, "highest_filled_orbital": {"eV": 0.21, "percent_on_the_guest": 21}, "lowest_empty_orbital": {"eV": 1.54, "percent_on_the_guest": 2}}}}, "HSE06": {"moments_and_shares": "Hirshfeld's and Voronoi's, in our DFT code", "nearest_atoms_of_the_replaced_atom_Å": {"Sb": [2.65, 2.65, 2.66, 2.66]}, "by_charge": {"0": {"nearest_atoms_Å": {"Sb": [2.52, 2.53, 2.57, 2.58]}, "guest_off_its_site_Å": 0.01, "largest_move_of_a_host_atom_Å": 0.13, "the_cell's_moment_μB": 0, "highest_filled_orbital": {"eV": -0.23, "percent_on_the_guest": 9}, "lowest_empty_orbital": {"eV": 0.33, "percent_on_the_guest": 9}}, "-1": {"nearest_atoms_Å": {"Sb": [2.54, 2.54, 2.56, 2.57]}, "guest_off_its_site_Å": 0.01, "largest_move_of_a_host_atom_Å": 0.11, "the_cell's_moment_μB": 1, "moment_on_the_guest_μB": 0.12, "highest_filled_orbital": {"eV": 0.04, "percent_on_the_guest": 6}, "lowest_empty_orbital": {"eV": 0.45, "percent_on_the_guest": 12}}, "-2": {"nearest_atoms_Å": {"Sb": [2.54, 2.54, 2.54, 2.55]}, "guest_off_its_site_Å": 0.01, "largest_move_of_a_host_atom_Å": 0.12, "the_cell's_moment_μB": 0, "highest_filled_orbital": {"eV": 0.15, "percent_on_the_guest": 10}, "lowest_empty_orbital": {"eV": 1.92, "percent_on_the_guest": 1}}}}, "DD-RSH-CAM": {"moments_and_shares": "Hirshfeld's and Voronoi's, in our DFT code", "nearest_atoms_of_the_replaced_atom_Å": {"Sb": [2.66, 2.66, 2.66, 2.66]}, "by_charge": {"0": {"nearest_atoms_Å": {"Sb": [2.54, 2.54, 2.58, 2.59]}, "guest_off_its_site_Å": 0.0, "largest_move_of_a_host_atom_Å": 0.13, "the_cell's_moment_μB": 0, "highest_filled_orbital": {"eV": -0.24, "percent_on_the_guest": 7}, "lowest_empty_orbital": {"eV": 0.41, "percent_on_the_guest": 6}}, "-1": {"nearest_atoms_Å": {"Sb": [2.55, 2.55, 2.58, 2.58]}, "guest_off_its_site_Å": 0.01, "largest_move_of_a_host_atom_Å": 0.11, "the_cell's_moment_μB": 1, "moment_on_the_guest_μB": 0.09, "highest_filled_orbital": {"eV": 0.04, "percent_on_the_guest": 5}, "lowest_empty_orbital": {"eV": 0.5, "percent_on_the_guest": 9}}, "-2": {"nearest_atoms_Å": {"Sb": [2.55, 2.56, 2.56, 2.56]}, "guest_off_its_site_Å": 0.01, "largest_move_of_a_host_atom_Å": 0.12, "the_cell's_moment_μB": 0, "highest_filled_orbital": {"eV": 0.13, "percent_on_the_guest": 7}, "lowest_empty_orbital": {"eV": 1.92, "percent_on_the_guest": 1}}}}}, "structure": {"host": {"relaxed_in": "r²SCAN+rVV10", "relaxed_by": "our DFT code", "cell": {"a": 4.338, "c": 6.129}, "sites": [["Ga", "1a", 0, 0, 0], ["Al", "1c", 0.5, 0.5, 0.5], ["Sb", "2g", 0, 0.5, 0.2487]], "starting_structure": "an ordered model of a disordered alloy, made by putting other elements into a structure from the Materials Project or the Crystallography Open Database and relaxing it with the learned potential PET-OMat"}, "defect_in_r²SCAN+rVV10": {"supercell_vectors_Å": [[-4.338, -8.677, -6.129], [4.338, -8.677, 6.129], [-8.677, 4.338, 6.129]], "the_16_nearest_atoms_from_the_guest_by_charge_Å": {"0, not settled": [["Sb", 2.06, 0.0, -1.41], ["Sb", -2.05, -0.02, -1.42], ["Sb", 0.0, -2.03, 1.52], ["Sb", 0.0, 2.04, 1.53], ["Ga", 0.0, 4.24, 0.0], ["Ga", 0.01, -4.25, 0.02], ["Ga", -4.3, -0.02, -0.07], ["Al", -2.19, 2.09, -3.06], ["Al", 2.19, 2.09, -3.05], ["Ga", 4.31, 0.0, -0.05], ["Al", 2.2, -2.11, -3.05], ["Al", -2.18, -2.12, -3.06], ["Al", -2.14, -2.17, 3.06], ["Al", -2.15, 2.18, 3.05], ["Al", 2.14, -2.19, 3.06], ["Al", 2.15, 2.18, 3.06]], "-1": [["Sb", 2.07, 0.01, -1.44], ["Sb", -2.07, 0.0, -1.44], ["Sb", -0.01, -2.05, 1.51], ["Sb", 0.0, 2.06, 1.51], ["Ga", -0.01, -4.26, 0.04], ["Ga", -0.02, 4.27, 0.03], ["Al", 2.19, -2.11, -3.04], ["Ga", 4.3, 0.01, -0.05], ["Al", -2.19, -2.11, -3.04], ["Al", -2.19, 2.11, -3.04], ["Al", 2.18, 2.12, -3.04], ["Ga", -4.3, 0.0, -0.05], ["Al", 2.13, -2.18, 3.06], ["Al", -2.14, 2.19, 3.05], ["Al", -2.14, -2.17, 3.06], ["Al", 2.13, 2.2, 3.06]], "-2": [["Sb", 0.0, 2.05, 1.45], ["Sb", -2.05, -0.01, -1.46], ["Sb", 2.05, 0.0, -1.46], ["Sb", -0.01, -2.06, 1.45], ["Ga", 4.28, 0.0, -0.05], ["Ga", -0.03, 4.28, 0.07], ["Ga", -4.28, -0.01, -0.06], ["Al", 2.17, 2.11, -3.03], ["Ga", -0.01, -4.29, 0.07], ["Al", -2.2, 2.1, -3.03], ["Al", -2.12, 2.19, 3.03], ["Al", 2.19, -2.12, -3.04], ["Al", -2.12, -2.19, 3.04], ["Al", 2.1, -2.21, 3.04], ["Al", -2.2, -2.12, -3.03], ["Al", 2.09, 2.2, 3.05]]}}}, "notes": {"on all the methods": ["Charges from +2 to −4 were calculated, in a supercell of 48 atoms whose images lie 11.5 Å apart. There, at one mean-value k-point, away from Γ, VASP relaxed 41 defect structures with PBEsol, and then, with r²SCAN+rVV10, the best at each charge that the defect held. A relaxation stops, often at its first step in the second functional, once it is predicted to gain under 4 meV more in the first or 8 meV in the second (16 after its first step), and that gain is counted. One that runs out of steps may have up to 50 meV left. The size correction (after Kumagai and Oba) uses a static permittivity of 13.6. Of the structures in PBEsol, 16 began from random distortions, at charges of +1, 0, −1 and −2. Where PBEsol left other forms near the best there, the lowest few were relaxed in r²SCAN+rVV10 too. That stage found no clearly lower state that is counted. That gave a lower state, in the first supercell by 0.20 eV at 0 (from 2 to 0 μB).", "Only the nearest neighbours are listed, so longer bonds may be left out.", "Every value leaves out spin–orbit coupling, which in r²SCAN+rVV10 narrows the host's gap by 0.21 eV (28%).", "The host was relaxed with its symmetry kept. On a coarser k-mesh that both codes took, VASP's gap with the supercell's PAW files differs from our DFT code's in HSE06 by +0.032 eV (+2.9%), and in DD-RSH-CAM by +0.132 eV (+11.2%). The conduction-band bottom is set by our DFT code's gap, so depths below it from VASP's cells would change by as much against VASP's own.", "DD-RSH-CAM's share of exact exchange comes from the electronic permittivity in r²SCAN, and wasn't made self-consistent. Fitted to the screening in the random-phase approximation on r²SCAN's bands, its inverse range is 1.15 Å⁻¹.", "The search can still miss a lower structure. In 91 settled defects of a random sample, twelve further random starting structures at each charge that they held lowered the least energy at some Fermi level by over 0.1 eV in 11, in r²SCAN's first supercell. The median of those falls was 0.4 eV (17% of the gap), and the largest 1.9 eV. Counting unstable charges too, 27 of 424 states fell by over 0.1 eV. This record's values include no such further random structures.", "To scale any error here, 0.1 eV is 9.1% of this crystal's gap in HSE06. The tests and other runs of ours that the methods' notes cite mostly used earlier builds of the programs."], "on r²SCAN+rVV10": ["Aligned by the mean electrostatic potential, HSE06's valence-band top lies 0.23 eV below r²SCAN+rVV10's, and its conduction-band bottom 0.13 eV above r²SCAN+rVV10's, whose gap is 0.73 eV with the supercell's settings. Unless it is said below, a deep level stays put while those edges move, so its depth changes by that edge's shift.", "With r²SCAN+rVV10, VASP also relaxed the states that are stable or nearly so in a larger supercell, of 96 atoms whose images lie 15.0 Å apart, and corrected them likewise. That changed their energies by +0.09 eV at +1, +0.16 eV at 0, +0.06 eV at −1 and −0.04 eV at −2. In that cell they and the perfect crystal were last relaxed with four k-points in place of one, which by itself changed their energies by up to 0.01 eV, except that a state with a trapped or a widely spread carrier kept one, and takes that change from a state without it. The results include those changes, while the structures and the relaxation that follows a capture are the first cell's. Any other charge takes the change of the nearest one that was repeated. Counting from the valence-band top, the first cell alone gave (0/−1) at 0.21 eV; (−1/−2) at 0.50 eV.", "At a charge of 0 and −1 the hole has a wide orbital made of the band's own states, so that hole's energy is counted from the valence-band top, and moves with it from r²SCAN to HSE06.", "At a charge of −2, it has 4 Sb at 2.51 Å, where Ga had 4 Sb at 2.65 Å. At a charge of −1, with one unpaired electron and 41% of the atoms' spin on one Cu and two Sb, it has 4 Sb at 2.52 to 2.55 Å, where Ga had 4 Sb at 2.65 Å. At a charge of 0, it has 4 Sb at 2.49 to 2.55 Å, where Ga had 4 Sb at 2.65 Å.", "These energies put the crystal 4 meV per atom above its competing phases of other formulas, which is within the functional's error, so it is taken as level with them, which narrows the chemical potentials' range or fixes them.", "The following capture's numbers are only for information, and aren't settled, since a carrier has a wide orbital, which so small a cell confines. At a charge of −1 the defect can capture an electron from the conduction-band bottom, which frees 0.69 eV. The atoms then move, by 1.4 amu^½ Å in mass-weighted distance, and give 0.08 eV to phonons, so the emission peaks at 0.62 eV. Of that relaxation, 0.03 eV is the correction for the cell's size, mostly for the ions' polarisation beyond it. The motion and its forces are only those within the cell. They relax too little within the cell for the phonons' energy to be told from noise, but by a classical estimate the band is 0.15 eV wide at half its height at 300 K. As it came, that energy is 26 meV, for a Huang–Rhys factor of 2.9, which is only for information. The two states' parabolas cross 1.2 eV up, which is the classical barrier to capture without light. Any error in HSE06's gap passes into these energies.", "Where Cu has a partly filled d or f shell, its levels are less sure, since r²SCAN misplaces such a shell. The spin isn't settled, since in the first supercell, with two unpaired electrons the charge of 0 lies only about as high as with none, or lower, if a doubtful orbital doesn't move with its band edge.", "With the Fermi level at the valence-band top, the formation energy is 1.95 eV at a charge of +1. By these runs that charge is never stable, and in a larger cell the defect may not keep it.", "The level (0/−1) is probably shallow, since nearly all of its depth is the correction for the cell's size.", "The chemical potentials rest on energies at 0 K in r²SCAN+rVV10, by our DFT code, of the elements, the host and any competing phases, each relaxed within its symmetry and searched for lower magnetic states in small cells. Those phases were picked from lists of known and predicted crystals by earlier calculations and learned potentials' estimates, so one may have been missed. Unmeasured cells that seem to be only the host with a little of the guest weren't counted."], "on HSE06": ["Our DFT code then relaxed the perfect cell and six of the defect's structures in HSE06, on the same lattice but without dispersion forces. The perfect cell's atoms moved by up to 0.01 Å, which gained 0.00 eV, and the defect's structures were given the same moves beforehand. The valence-band top and the gap of 1.09 eV are HSE06's by our DFT code for the crystal's own cell, whose atoms were relaxed likewise, but on a k-mesh and with its symmetry kept. That hardly changed the gap.", "A carrier is widely spread in the hybrid. In so small a cell such a hole's exchange with itself and the size correction tend to make its level too deep, and it may really be shallow.", "At each structure's end our DFT code searched for a lower electronic state, with the net spin free. The atoms were held in that search, so it can miss a state that is lower only once they have moved. For the states that count it found none more than 0.03 eV lower.", "With r²SCAN+rVV10, VASP also relaxed the states that are stable or nearly so in a larger supercell, of 96 atoms whose images lie 15.0 Å apart, and corrected them likewise. That changed their energies by +0.09 eV at +1, +0.16 eV at 0, +0.06 eV at −1 and −0.04 eV at −2. In that cell they and the perfect crystal were last relaxed with four k-points in place of one, which by itself changed their energies by up to 0.01 eV, except that a state with a trapped or a widely spread carrier kept one, and takes that change from a state without it. HSE06 wasn't run in that cell, and its energies at those charges are given the same changes. Any other charge takes the change of the nearest one that was repeated.", "As the Fermi level rises through the gap, the defect's charge goes from 0 to −1, then −2. (0/−1) lies 0.16 eV above the valence-band top and 0.93 eV below the conduction-band bottom. (−1/−2) lies 0.47 eV above the valence-band top and 0.62 eV below the conduction-band bottom. No positive state was found to be stable in the gap (though the crossing (+1/0) lies only 0.09 eV inside the valence band).", "Counting from the valence-band top, the study from r²SCAN+rVV10's energies, in the same gap, has (0/−1) at 0.11 eV; (−1/−2) at 0.40 eV.", "At a charge of −2, it has 4 Sb at 2.54 Å, where Ga had 4 Sb at 2.65 Å. At a charge of −1, with one unpaired electron and 40% of the atoms' spin on two Sb and one Cu, it has 4 Sb at 2.54 to 2.57 Å, where Ga had 4 Sb at 2.65 Å. At a charge of 0, it has 4 Sb at 2.52 to 2.58 Å, where Ga had 4 Sb at 2.65 Å.", "The defect's own relaxation in HSE06 gained 0.03 eV at +1, 0.02 eV at 0, 0.01 eV at −1 and 0.02 eV at −2. At a charge of 0 and −1 a carrier has a wide orbital, which in so small a cell gains up to 0.09 eV too much by exchange with itself, so it may be bound that much less.", "The following capture's numbers are only for information, and aren't settled, since a carrier has a wide orbital, which so small a cell confines. At a charge of −1 the defect can capture an electron from the conduction-band bottom, which frees 0.62 eV. The atoms then move, by 1.3 amu^½ Å in mass-weighted distance, and give 0.08 eV to phonons, so the emission peaks at 0.54 eV. Of that relaxation, 0.03 eV is the correction for the cell's size, mostly for the ions' polarisation beyond it. The motion and its forces are only those within the cell. They relax too little within the cell for the phonons' energy to be told from noise, but by a classical estimate the band is 0.15 eV wide at half its height at 300 K. As it came, that energy is 26 meV, for a Huang–Rhys factor of 3.1, which is only for information. The two states' parabolas cross 0.90 eV up, which is the classical barrier to capture without light. Any error in HSE06's gap passes into these energies.", "Where Cu has a partly filled d or f shell, its levels are less sure, since its starting structures and spins come from semilocal functionals, and a hybrid too can misplace such a shell."], "on DD-RSH-CAM": ["Our DFT code then relaxed the perfect cell and six of the defect's structures in DD-RSH-CAM, on the same lattice but without dispersion forces. The perfect cell's atoms moved by up to 0.02 Å, which gained 0.02 eV, and the defect's structures were given the same moves beforehand. The valence-band top and the gap of 1.16 eV are DD-RSH-CAM's by our DFT code for the crystal's own cell, whose atoms were relaxed likewise, but on a k-mesh and with its symmetry kept. That narrowed the gap by 0.01 eV. DD-RSH-CAM's share of exact exchange falls from 100% at short range to 8% at long range, which is the inverse of the crystal's electronic permittivity, and is half way between at 0.4 Å.", "A carrier is widely spread in the hybrid. In so small a cell such a hole's exchange with itself and the size correction tend to make its level too deep, and it may really be shallow.", "At each structure's end our DFT code searched for a lower electronic state, with the net spin free. The atoms were held in that search, so it can miss a state that is lower only once they have moved. For the states that count it found none more than 0.03 eV lower.", "With r²SCAN+rVV10, VASP also relaxed the states that are stable or nearly so in a larger supercell, of 96 atoms whose images lie 15.0 Å apart, and corrected them likewise. That changed their energies by +0.09 eV at +1, +0.16 eV at 0, +0.06 eV at −1 and −0.04 eV at −2. In that cell they and the perfect crystal were last relaxed with four k-points in place of one, which by itself changed their energies by up to 0.01 eV, except that a state with a trapped or a widely spread carrier kept one, and takes that change from a state without it. DD-RSH-CAM wasn't run in that cell, and its energies at those charges are given the same changes. Any other charge takes the change of the nearest one that was repeated.", "As the Fermi level rises through the gap, the defect's charge goes from 0 to −1, then −2. (0/−1) lies 0.20 eV above the valence-band top and 0.96 eV below the conduction-band bottom. (−1/−2) lies 0.49 eV above the valence-band top and 0.67 eV below the conduction-band bottom. No positive state was found to be stable in the gap (though the crossing (+1/0) lies only 0.06 eV inside the valence band).", "Counting from the valence-band top, the study from r²SCAN+rVV10's energies, in HSE06's gap of 1.1 eV, has (0/−1) at 0.11 eV; (−1/−2) at 0.40 eV. That puts (0/−1) 0.98 eV and (−1/−2) 0.69 eV below HSE06's conduction-band bottom.", "At a charge of −2, it has 4 Sb at 2.56 Å, where Ga had 4 Sb at 2.66 Å. At a charge of −1, with one unpaired electron and 37% of the atoms' spin on two Sb and one Cu, it has 4 Sb at 2.55 to 2.58 Å, where Ga had 4 Sb at 2.66 Å. At a charge of 0, it has 4 Sb at 2.54 to 2.59 Å, where Ga had 4 Sb at 2.66 Å.", "The defect's own relaxation in DD-RSH-CAM gained 0.04 eV at +1, 0.03 eV at 0, 0.02 eV at −1 and 0.03 eV at −2. At a charge of 0 and −1 a carrier has a wide orbital, which in so small a cell gains up to 0.14 eV too much by exchange with itself, so it may be bound that much less.", "The following capture's numbers are only for information, and aren't settled, since a carrier has a wide orbital, which so small a cell confines. At a charge of −1 the defect can capture an electron from the conduction-band bottom, which frees 0.67 eV. The atoms then move, by 1.3 amu^½ Å in mass-weighted distance, and give 0.07 eV to phonons, so the emission peaks at 0.60 eV. Of that relaxation, 0.02 eV is the correction for the cell's size, mostly for the ions' polarisation beyond it. The motion and its forces are only those within the cell. They relax too little within the cell for the phonons' energy to be told from noise, but by a classical estimate the band is 0.15 eV wide at half its height at 300 K. As it came, that energy is 26 meV, for a Huang–Rhys factor of 2.8, which is only for information. The two states' parabolas cross 1.2 eV up, which is the classical barrier to capture without light. Any error in DD-RSH-CAM's gap passes into these energies.", "Where Cu has a partly filled d or f shell, its levels are less sure, since its starting structures and spins come from semilocal functionals, and a hybrid too can misplace such a shell."]}, "run_times": ["HSE06 single point, with a search for lower states, in our DFT code, 2 runs (48 atoms): 125 to 156 s each on 8 vCPUs (AMD EPYC, Intel Xeon).", "HSE06 relaxation, with a search for lower states, in our DFT code, 7 runs (48 atoms): 243 to 1,005 s each on 8 vCPUs (AMD EPYC, Intel Xeon).", "HSE06 band edges of the host in our DFT code, 2 runs (4 atoms): 12 to 14 s each on 16 vCPUs (Intel Xeon).", "HSE06 relaxation of the host's own cell in our DFT code (4 atoms): 20 s on 8 vCPUs (Intel Xeon).", "DD-RSH-CAM single point, with a search for lower states, in our DFT code, 2 runs (48 atoms): 115 to 342 s each on 8 vCPUs (AMD EPYC, Intel Xeon).", "DD-RSH-CAM relaxation, with a search for lower states, in our DFT code, 7 runs (48 atoms): 171 to 1,115 s each on 8 vCPUs (AMD EPYC, Intel Xeon).", "DD-RSH-CAM band edges of the host in our DFT code, 2 runs (4 atoms): 16 to 21 s each on 16 vCPUs (Intel Xeon).", "DD-RSH-CAM relaxation of the host's own cell in our DFT code (4 atoms): 11 s on 8 vCPUs (AMD EPYC).", "HSE06 single point of a reference in our DFT code, 2 runs (1 to 4 atoms): 14 to 24 s each on 8 vCPUs (AMD EPYC).", "r²SCAN+rVV10 single point, with a search for lower states, in our DFT code, 4 runs (48 atoms): 48 to 89 s each on 8 vCPUs (AMD EPYC).", "r²SCAN+rVV10 single point of a reference in our DFT code, 2 runs (1 to 4 atoms): 3 to 4 s each on 8 vCPUs (AMD EPYC)."]}